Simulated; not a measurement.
{"formula": "Sm", "space_group": "R-3m", "property": "the elastic constants, and the bulk, shear and Young's moduli, in a hybrid", "method": {"name": "small strains in a hybrid, starting from the crystal as relaxed in r²SCAN0", "program": "dft", "run_in": "r²SCAN0", "by_quantity": ["elastic constant C₁₁, elastic constant C₁₂, elastic constant C₁₃, elastic constant C₃₃, elastic constant C₄₄, elastic constant C₆₆, isotropic Poisson's ratio, isotropic shear modulus, isotropic Young's modulus: r²SCAN0; perhaps far from converged in the k-mesh"], "in_general": "The crystal is strained slightly along each independent direction, in the hybrid that relaxed it and its own magnetic order. Each cell's atoms are relaxed on a coarse k-mesh, and r²SCAN's change of stress on a fine one corrects for that, except in a magnetic or correlated insulator, or where a strain nearly closes r²SCAN's gap. The moduli are Hill's means at 0 K. The DFT code relaxes the crystal and each strained cell's atoms, and gives the stresses. Our own scripts combine them and fit the constants.", "caveats": ["A hybrid's shear constants of a metal may be far from converged on this k-mesh, and any instability may be the mesh's. In one test in PBE0, C₁₁ − C₁₂ ran from −29 to +86 GPa over five meshes.", "Those differ slightly, which adds to the error of any difference between the runs, and can by itself fail a check.", "Our PAW files hold the 4f electrons of Sm in the core, as those of a trivalent ion, so its 4f moments and levels are left out unless a method treats that shell by name."]}, "caution": "Some of these results are doubtful; see the notes after them.", "structure": {"cell": {"a": 3.729, "c": 26.845}, "sites": [["Sm", "3a", 0, 0, 0], ["Sm", "6c", 0, 0, 0.2229]], "relaxed_in": "r²SCAN0", "starting_structure": "a measured one from the Crystallography Open Database"}, "values": {"bulk_modulus_in_GPa": 36, "shear_modulus_in_GPa": 26, "Young's_modulus_in_GPa": 63}, "notes_on_the_results": {"notes": ["The DFT code strained the relaxed crystal in r²SCAN0. Its largest moment is 0.35 μB. Its stresses are corrected for a coarse k-mesh by runs of r²SCAN. r²SCAN has next to no gap there, so that correction is rough. With unscreened exchange a metal's shear constants may be further off. In our tests of HSE06 on six metals, a third fewer k-points along each axis of the coarse mesh moved the bulk modulus by up to 1% and the shear modulus by up to 17%. None of the six had moments, and a magnet's moduli may move more. HSE06 is poor for d metals. In a magnetic alloy or element, r²SCAN0 has several states of the d orbitals, and one of lower symmetry may lie below this one. In our tests in HSE06 one did in four of eight such metals, by 0.04 to 0.21 eV per atom.", "Elastic constants in GPa (atoms relaxed under strains of about 2%, x along a and y in the plane of a and b): C₁₁ = 76.6, C₁₂ = 22.2, C₁₃ = 12.5, C₃₃ = 80.6, C₄₄ = 22.1, C₁₄ = 5.1.", "A polycrystal, by Hill's mean: bulk modulus 36.5 GPa, shear modulus 25.9 GPa, Young's modulus 62.8 GPa, Poisson's ratio 0.21.", "Held at the hybrid's lattice and not its own, and with its atoms relaxed, r²SCAN gives a bulk modulus of 30.2 GPa and a shear modulus of 21.2 GPa."], "on_the_method": {"caveats": ["The DFT code strained the relaxed crystal in r²SCAN0. Its largest moment is 0.35 μB. Its stresses are corrected for a coarse k-mesh by runs of r²SCAN.", "r²SCAN has next to no gap there, so that correction is rough. With unscreened exchange a metal's shear constants may be further off. In our tests of HSE06 on six metals, a third fewer k-points along each axis of the coarse mesh moved the bulk modulus by up to 1% and the shear modulus by up to 17%.", "None of the six had moments, and a magnet's moduli may move more. HSE06 is poor for d metals. In a magnetic alloy or element, r²SCAN0 has several states of the d orbitals, and one of lower symmetry may lie below this one. In our tests in HSE06 one did in four of eight such metals, by 0.04 to 0.21 eV per atom."]}}, "run_times": {"this_calculation": ["r²SCAN relaxation in a fixed cell for the elastic constants, 10 runs (3 atoms, 20×20×20 k-mesh, spin-polarised): from 2.7 min to 22 min (both of those: 3 steps) on 16 vCPUs, summing to 83 min.", "r²SCAN0 relaxation in a fixed cell for the elastic constants, 5 runs (3 atoms, 432 k-points, spin-polarised): from 9.2 min (4 steps) to 30 min (3 steps) on 16 vCPUs, summing to 92 min.", "r²SCAN single point for the elastic constants, 10 runs (3 atoms, 432 k-points, spin-polarised): 35 to 84 s each on 4 vCPUs (AMD EPYC), summing to 11 min.", "r²SCAN single point for the elastic constants, 10 runs (3 atoms, 20×20×20 k-mesh, spin-polarised): 1.9 to 9.8 min each on 16 vCPUs, summing to 66 min.", "r²SCAN0 single point for the elastic constants, unfinished (3 atoms, 675 k-points, spin-polarised): 5.0 h on 16 vCPUs (Intel Xeon).", "Together these used 145 vCPU-hours."]}}